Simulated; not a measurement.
{"material": "amorphous SiO₂/largely crystalline HfO₂ with an oxide layer of 75% Yb and 25% In", "family": "dipole layers between amorphous silica and largely crystalline hafnia", "design": {"dopant": "Yb", "codopant": "In", "share": 25}, "added_cations_1e14_per_cm2": {"In": 1.81, "Yb": 5.44}, "method": "Learned potentials made this structure. NEP89 quenched the two films, and PET-MAD relaxed them, and then, with every mass set to 25 u, melted the middle of the stack at 5000 K, held it at 3200 K for 4.5 ps, cooled it to 1400 K in 9 ps and then to 100 K, and relaxed it. r²SCAN in VASP at 420 eV (PAW, Γ point, dipole correction) then relaxed it for up to 12 steps, towards 0.12 eV/Å. Atoms tagged 0 stayed where the potentials put them, and those tagged 2 moved as one body. A threshold shift is the vacuum step of a blank, which is the same stack with a layer of HfO₂, less this stack's. The learned potential is poor for open 4f shells, so it melted Lu in place of Yb, and only the DFT relaxation tells the two apart. There Yb is trivalent, with its 4f electrons held in the core, so their levels are left out of the gap. Our DFT code has no PAW file of Eu, Gd or Yb with 4f in the core, so VASP calculated these cells. The undoped ones are our DFT code's.", "check_against_measurements": "This method missed its check: for six elements, differences between mean shifts were 0.32 V off, where 0.25 was allowed and predicting no change gives 0.44. That supports a large change's direction, and not its size. The other quantities are unchecked. No measured shift was compared for In. No measured shift was compared for Yb.", "limits": "There is no silicon channel, gate metal or fixed charge, and the layer was put at the interface by hand. The potentials have no explicit long-range electrostatics. PET-MAD's energies favour large dipoles more than r²SCAN's do, so it probably exaggerates differences between layers. The slab's free faces can set its gap. The melt's height is fixed by an assumed volume for each oxide, which the added thickness mostly repeats.", "note": "This is one small glass. Its step scatters from glass to glass by 0.6 to 1.2 V, depending on the layer, so only the mean of many is a prediction. A state's shares are of its weight inside VASP's PAW spheres, and another division would give other shares.", "zero_of_the_shifts": "The blank only adds HfO₂ to HfO₂, which should shift nothing, yet its vacuum step lies 0.26 ± 0.05 V from that of the stack with no layer, for an unknown cause. So the zero of these shifts is unsure by about that much, and those from the blank were mostly more negative than the measured ones. This layer's mean shift is negative from the blank and positive from the stack with no layer, so the calculation doesn't show which way it moves a threshold.", "threshold_shift_of_all_cells_V": {"mean": -0.165, "standard_error": 0.072, "cells": 125, "mean_from_the_stack_with_no_layer": 0.103}, "r2SCAN": {"vacuum_step_hafnia_less_silica_eV": -0.159, "slab_gap_eV": 3.226, "highest_filled_state_shares": {"Si": 0.0, "O": 0.95, "Hf": 0.05, "Yb": 0.0, "In": 0.0}, "lowest_empty_state_shares": {"Si": 0.05, "O": 0.46, "Hf": 0.03, "Yb": 0.02, "In": 0.45}, "threshold_shift_V": -1.468, "largest_force_left_eV_per_angstrom": 0.127, "dopants": {"In": {"effective_coordination_number": 4.01, "oxygen_bond_angstrom": 2.074, "share_of_its_oxygens_on_Si": 0.86, "share_of_its_oxygens_on_Hf": 0.57}, "Yb": {"effective_coordination_number": 5.25, "oxygen_bond_angstrom": 2.224, "share_of_its_oxygens_on_Si": 0.3, "share_of_its_oxygens_on_Hf": 0.89}}, "Si_O_Si_bridges": 40, "oxygens_on_one_Si": 16, "O_O_bonds": 0}, "structure_from_the_learned_potentials": {"cell_angstrom": [10.5, 10.5, 29.0], "elements": "Si Si O O Si O O Si O Si Si Si O O O O Si Si O O O O Si O O O O O Si O Si O O O O O Si O Si O Si O O O O O O O O O Si O Si Si Si Si O Si O O O O O Si Si O O O O O O Si O O O O O O Hf O O O O O Hf O O Hf O Hf O O Hf O O O Hf Hf O Hf Hf O O Hf O O O O Hf Hf O Hf Hf Hf O O O O Hf O O O O O O O Hf O Hf Hf O O Hf O O O O Hf Hf Hf O Hf O O O O Yb Yb Yb O Yb In Yb Yb O O O O O In O O O O", "tags": "10011110111001011101001010100101101010011100011111101000111000010011101011221221211222222111112112122221121222212121111222111111212221212121112211111111111111111111", "positions_angstrom": [[7.514, 2.583, 11.706], [10.06, 7.42, 6.296], [2.42, 7.739, 7.435], [3.543, 7.777, 9.659], [0.42, 0.814, 11.701], [0.681, 3.473, 9.471], [6.625, 5.673, 10.173], [6.4, 3.985, 6.843], [4.958, 10.454, 10.704], [0.749, 1.547, 14.57], [10.3, 7.489, 14.413], [7.18, 6.887, 5.99], [9.618, 8.591, 7.348], [1.049, 0.77, 13.171], [2.889, 2.609, 8.359], [0.499, 9.262, 9.422], [0.474, 3.606, 11.076], [7.805, 4.812, 9.54], [6.654, 5.325, 5.9], [10.2, 2.257, 11.546], [2.307, 5.9, 5.639], [6.117, 7.909, 5.26], [2.89, 6.408, 10.285], [0.992, 3.598, 6.833], [3.799, 4.962, 10.029], [8.722, 7.001, 5.431], [1.293, 6.367, 10.004], [6.251, 1.048, 8.407], [8.091, 9.01, 7.713], [8.17, 3.606, 10.614], [3.432, 8.661, 8.285], [1.681, 0.669, 10.651], [1.685, 0.956, 15.762], [0.709, 1.144, 8.28], [10.245, 4.983, 11.506], [4.889, 4.062, 7.412], [10.226, 6.204, 10.424], [2.571, 5.163, 8.114], [4.986, 8.916, 5.885], [9.762, 1.198, 15.112], [1.456, 0.016, 9.145], [1.321, 3.114, 14.603], [0.806, 8.001, 5.392], [0.138, 6.085, 7.057], [6.625, 2.439, 6.262], [9.661, 7.635, 10.928], [9.729, 10.242, 11.427], [6.196, 3.378, 12.291], [1.865, 3.666, 11.922], [9.171, 5.684, 9.317], [3.986, 7.525, 13.039], [2.778, 10.134, 8.278], [9.597, 9.098, 10.254], [1.266, 2.675, 8.168], [3.678, 4.028, 8.479], [6.469, 0.862, 6.782], [3.902, 9.127, 12.756], [5.036, 10.25, 12.364], [7.095, 1.32, 10.797], [7.447, 4.266, 8.042], [7.717, 10.283, 6.726], [4.834, 8.659, 7.491], [3.55, 8.438, 5.198], [5.738, 1.179, 9.929], [1.484, 5.181, 6.888], [7.299, 7.582, 7.476], [4.782, 2.505, 10.016], [8.28, 9.349, 9.316], [9.374, 8.621, 13.753], [5.354, 0.035, 5.857], [6.458, 9.935, 12.984], [2.321, 7.546, 5.82], [1.236, 2.546, 17.973], [6.596, 0.862, 15.523], [3.678, 4.352, 23.751], [6.123, 7.846, 23.799], [10.217, 0.332, 19.468], [6.443, 6.094, 21.986], [7.56, 0.846, 22.266], [2.297, 0.844, 20.15], [3.722, 6.091, 21.79], [7.672, 0.927, 20.169], [2.208, 7.736, 20.108], [8.977, 9.594, 21.79], [7.561, 4.345, 22.272], [8.931, 7.846, 23.747], [3.677, 0.847, 23.742], [2.312, 7.843, 22.268], [6.118, 0.842, 23.791], [2.249, 5.016, 13.871], [4.58, 2.542, 15.81], [6.586, 9.808, 18.294], [5.336, 0.487, 17.196], [8.528, 6.574, 17.863], [8.925, 0.848, 23.743], [3.47, 1.178, 17.713], [9.007, 6.215, 19.744], [10.225, 6.094, 23.375], [1.324, 6.643, 17.566], [2.312, 4.345, 22.273], [4.976, 9.592, 23.37], [6.442, 2.596, 21.984], [1.197, 9.595, 21.988], [10.145, 7.845, 17.228], [4.504, 9.149, 16.916], [6.122, 4.341, 23.802], [5.494, 7.018, 12.88], [8.97, 2.599, 21.79], [4.974, 6.093, 23.378], [2.308, 0.846, 22.271], [3.721, 2.602, 21.792], [2.276, 5.943, 19.163], [7.563, 7.844, 22.272], [3.559, 2.338, 19.427], [1.193, 6.094, 21.981], [3.94, 6.527, 18.062], [3.002, 4.7, 15.706], [7.51, 7.847, 20.061], [7.329, 2.78, 19.163], [8.929, 4.352, 23.748], [3.725, 9.592, 21.786], [1.192, 2.595, 21.981], [2.36, 4.055, 20.147], [3.259, 7.038, 14.417], [9.046, 2.463, 18.266], [3.657, 3.827, 18.012], [8.374, 9.685, 19.427], [6.594, 4.018, 17.675], [10.224, 9.593, 23.377], [2.6, 2.685, 16.47], [0.873, 7.842, 23.798], [0.868, 0.846, 23.8], [4.974, 2.594, 23.377], [7.832, 4.474, 20.134], [0.872, 4.342, 23.798], [9.064, 9.563, 17.398], [3.681, 7.845, 23.74], [1.257, 9.554, 19.661], [10.223, 2.595, 23.375], [4.949, 4.683, 16.646], [4.568, 1.252, 12.993], [5.985, 2.417, 14.313], [6.448, 9.593, 21.978], [8.971, 6.096, 21.79], [6.07, 6.42, 16.508], [9.356, 6.702, 15.534], [0.179, 2.966, 19.75], [2.745, 7.937, 16.425], [8.196, 10.379, 14.046], [0.141, 5.124, 19.465], [5.764, 7.785, 18.095], [5.556, 5.308, 11.846], [10.398, 0.819, 17.264], [7.843, 5.355, 16.24], [5.486, 1.861, 18.962], [3.075, 6.625, 11.914], [0.777, 8.283, 15.497], [6.443, 4.195, 15.052], [1.348, 9.371, 17.727], [3.728, 2.748, 11.764], [7.912, 1.969, 13.181], [10.072, 8.108, 19.426], [0.696, 6.312, 13.72], [4.028, 4.326, 13.11]]}, "structure_after_r2SCAN": {"cell_angstrom": [10.5, 10.5, 29.0], "elements": "Si Si O O Si O O Si O Si Si Si O O O O Si Si O O O O Si O O O O O Si O Si O O O O O Si O Si O Si O O O O O O O O O Si O Si Si Si Si O Si O O O O O Si Si O O O O O O Si O O O O O O Hf O O O O O Hf O O Hf O Hf O O Hf O O O Hf Hf O Hf Hf O O Hf O O O O Hf Hf O Hf Hf Hf O O O O Hf O O O O O O O Hf O Hf Hf O O Hf O O O O Hf Hf Hf O Hf O O O O Yb Yb Yb O Yb In Yb Yb O O O O O In O O O O", "tags": "10011110111001011101001010100101101010011100011111101000111000010011101011221221211222222111112112122221121222212121111222111111212221212121112211111111111111111111", "positions_angstrom": [[7.637, 2.574, 11.65], [10.06, 7.42, 6.296], [2.42, 7.739, 7.435], [3.574, 7.779, 9.644], [0.477, 0.837, 11.677], [0.694, 3.494, 9.457], [6.696, 5.686, 10.162], [6.4, 3.985, 6.843], [5.028, 10.469, 10.713], [0.908, 1.625, 14.502], [10.522, 7.567, 14.287], [7.18, 6.887, 5.99], [9.618, 8.591, 7.348], [1.169, 0.813, 13.114], [2.889, 2.609, 8.359], [0.506, 9.26, 9.404], [0.531, 3.642, 11.068], [7.868, 4.825, 9.516], [6.654, 5.325, 5.9], [10.272, 2.287, 11.538], [2.307, 5.9, 5.639], [6.117, 7.909, 5.26], [2.951, 6.403, 10.283], [0.992, 3.598, 6.833], [3.836, 4.962, 9.988], [8.722, 7.001, 5.431], [1.345, 6.378, 10.05], [6.251, 1.048, 8.407], [8.091, 9.01, 7.713], [8.263, 3.602, 10.549], [3.432, 8.661, 8.285], [1.725, 0.676, 10.618], [1.89, 1.028, 15.649], [0.709, 1.144, 8.28], [10.261, 4.994, 11.506], [4.889, 4.062, 7.412], [10.269, 6.222, 10.433], [2.571, 5.163, 8.114], [4.986, 8.916, 5.885], [9.934, 1.262, 15.068], [1.46, 0.015, 9.135], [1.455, 3.193, 14.522], [0.806, 8.001, 5.392], [0.138, 6.085, 7.057], [6.625, 2.439, 6.262], [9.685, 7.65, 10.925], [9.77, 10.286, 11.392], [6.336, 3.373, 12.264], [1.944, 3.729, 11.862], [9.234, 5.702, 9.297], [4.131, 7.558, 12.994], [2.778, 10.134, 8.278], [9.61, 9.111, 10.252], [1.266, 2.675, 8.168], [3.678, 4.028, 8.479], [6.469, 0.862, 6.782], [4.013, 9.162, 12.763], [5.147, 10.286, 12.371], [7.169, 1.337, 10.737], [7.447, 4.266, 8.042], [7.717, 10.283, 6.726], [4.834, 8.659, 7.491], [3.55, 8.438, 5.198], [5.78, 1.197, 9.93], [1.484, 5.181, 6.888], [7.299, 7.582, 7.476], [4.824, 2.521, 10.006], [8.287, 9.351, 9.313], [9.614, 8.738, 13.669], [5.354, 0.035, 5.857], [6.582, 9.99, 12.974], [2.321, 7.546, 5.82], [1.538, 2.502, 17.908], [6.785, 0.901, 15.48], [4.032, 4.296, 23.567], [6.477, 7.79, 23.615], [10.525, 0.287, 19.331], [6.797, 6.038, 21.803], [7.914, 0.791, 22.083], [2.626, 0.765, 19.982], [4.076, 6.035, 21.607], [7.99, 0.893, 19.994], [2.521, 7.688, 19.932], [9.331, 9.538, 21.606], [7.915, 4.29, 22.089], [9.285, 7.791, 23.564], [4.031, 0.791, 23.558], [2.666, 7.788, 22.085], [6.472, 0.786, 23.608], [2.409, 5.082, 13.832], [4.761, 2.651, 15.651], [6.879, 9.764, 18.18], [5.603, 0.435, 17.132], [8.895, 6.473, 17.708], [9.279, 0.793, 23.559], [3.76, 1.188, 17.539], [9.341, 6.169, 19.586], [10.579, 6.038, 23.192], [1.59, 6.629, 17.447], [2.666, 4.29, 22.089], [5.33, 9.536, 23.186], [6.796, 2.541, 21.801], [1.551, 9.539, 21.805], [10.42, 7.816, 17.102], [4.768, 9.116, 16.855], [6.476, 4.286, 23.618], [5.648, 7.087, 12.814], [9.324, 2.544, 21.607], [5.328, 6.037, 23.194], [2.662, 0.79, 22.087], [4.075, 2.546, 21.608], [2.542, 5.872, 19.019], [7.917, 7.788, 22.088], [3.83, 2.299, 19.272], [1.547, 6.038, 21.798], [4.217, 6.464, 17.901], [3.186, 4.738, 15.636], [7.839, 7.784, 19.892], [7.618, 2.75, 18.988], [9.283, 4.296, 23.564], [4.079, 9.536, 21.602], [1.546, 2.539, 21.797], [2.665, 4.006, 20.006], [3.445, 7.032, 14.371], [9.338, 2.425, 18.127], [3.919, 3.818, 17.89], [8.681, 9.647, 19.287], [6.847, 3.996, 17.53], [10.578, 9.538, 23.194], [2.836, 2.728, 16.37], [1.227, 7.786, 23.614], [1.222, 0.79, 23.616], [5.328, 2.539, 23.193], [8.188, 4.408, 19.957], [1.226, 4.286, 23.615], [9.352, 9.535, 17.273], [4.035, 7.789, 23.557], [1.55, 9.5, 19.531], [10.577, 2.539, 23.191], [5.181, 4.733, 16.554], [4.682, 1.289, 12.982], [6.147, 2.457, 14.253], [6.802, 9.537, 21.795], [9.325, 6.041, 21.606], [6.367, 6.434, 16.434], [9.568, 6.767, 15.379], [0.447, 2.933, 19.653], [2.994, 7.946, 16.368], [8.339, 10.425, 14.041], [0.475, 5.085, 19.328], [6.025, 7.764, 18.021], [5.701, 5.32, 11.874], [10.696, 0.787, 17.175], [8.101, 5.355, 16.087], [5.765, 1.824, 18.835], [3.218, 6.638, 11.894], [1.035, 8.289, 15.384], [6.641, 4.25, 14.908], [1.644, 9.354, 17.596], [3.78, 2.757, 11.756], [8.069, 1.945, 13.103], [10.369, 8.07, 19.274], [0.886, 6.391, 13.555], [4.148, 4.353, 13.053]]}, "run_times": ["melt and quench of 2 cells with the learned potential PET-MAD, 64 runs (164 atoms): 4,088 to 6,541 s each on 4 vCPUs (AMD EPYC).", "r²SCAN relaxation in VASP, 127 runs (164 atoms): 902 to 9,894 s each on 16 vCPUs (AMD EPYC, Intel Xeon).", "HSE06 single point in VASP, 4 runs (164 atoms): 1,234 to 2,274 s each on 16 vCPUs (AMD EPYC).", "r²SCAN relaxation in VASP, with no result as it passed its time limit: 24,004 s on 16 vCPUs (AMD EPYC)."]}